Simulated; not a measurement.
{"formula": "Bi12GeO20", "space_group": "I23", "property": "relaxed structure and ground state", "method": {"name": "r²SCAN+rVV10", "program": "dft", "spin_orbit_shift_from": {"band gap": "r²SCAN+rVV10+SOC", "formation energy": "r²SCAN+rVV10+SOC"}, "in_general": "The crystal is relaxed with density functional theory in a plane-wave PAW code, using r²SCAN+rVV10, with spin. That is r²SCAN, a meta-GGA functional, with the nonlocal rVV10 term for dispersion forces. DFT starts from a learned potential's guess (PET-MAD or PET-OMat) where that lies near the starting structure, and from the starting structure too where the guess goes far. A few collinear magnetic orders are tried wherever a moment survives, and the relaxation keeps the starting symmetry unless such an order lowers it. All this is at 0 K, for perfectly ordered crystals, without zero-point energy, spin–orbit coupling or a Hubbard U.", "caveats": ["The edges weren't searched for, so the gap with spin–orbit coupling may be narrower."]}, "values": {"volume_Å3_per_atom": 15.67, "density_g_per_cm3": 9.31, "formation_energy_eV_per_atom": -1.427, "cohesive_energy_eV_per_atom": 4.2, "band_gap_eV": 2.85, "least_direct_gap_eV": 3.2, "formation_energy_with_spin_orbit_eV_per_atom": -1.274, "band_gap_with_spin_orbit_eV": 2.56, "magnetic_order": "none"}, "structure": {"cell": {"a": 10.113}, "sites": [["Bi", "24f", 0.0155, 0.1752, 0.6806], ["Ge", "2a", 0, 0, 0], ["O", "8c", 0.1009, 0.1009, 0.1009], ["O", "8c", 0.3047, 0.3047, 0.3047], ["O", "24f", 0.0127, 0.3662, 0.2482]], "relaxed_in": "r²SCAN+rVV10", "starting_structure": "a measured one from the Crystallography Open Database", "before_relaxation": {"space_group": "I23", "cell": {"a": 10.145}, "sites": [["Bi", "24f", 0.0157, 0.1759, 0.6816], ["Ge", "2a", 0, 0, 0], ["O", "8c", 0.0977, 0.0977, 0.0977], ["O", "8c", 0.3019, 0.3019, 0.3019], ["O", "24f", 0.0145, 0.3655, 0.2477]]}}, "measured": ["Measured at an unlisted temperature: a = 10.145 Å (Abrahams et al., Journal of Chemical Physics 47, 4034, 1967; COD 1534137). The relaxed volume is 0.9% smaller. In the measured cell, the relaxed fractional coordinates put every atom within 0.06 Å of its measured place. One Ge atom's 4 nearest O in the measured crystal lie at a mean of 1.72 Å, and in the relaxed one the same atoms lie at a mean of 1.77 Å. Either the calculation or the measurement may be at fault, since published coordinates are often much less sure than the cell."], "notes_on_the_results": {"notes": ["Relaxed Bi₁₂GeO₂₀: space group I23, 33 atoms in the primitive cell, 15.67 Å³ per atom, 9.31 g/cm³", "Neighbours: Bi has 5 O (3 at 2.08 to 2.22 and 2 at 2.59 to 2.61 Å) [1 more O at 3.06 Å]. Ge has 4 O at 1.77 Å [GeO₄ tetrahedron]. O1 has 1 Ge at 1.77 Å and 3 Bi at 2.61 Å. O2 has 3 Bi at 2.22 Å. O3 has 3 Bi (1 at 2.08, 1 at 2.22 and 1 at 2.59 Å, the nearest two 119° apart). The shortest Bi–Bi distance is 3.56 Å and Bi–Ge 3.69 Å.", "Formation energy: −1.427 eV per atom, from rhombohedral Bi (space group R-3m), Ge (space group Fd-3m) and O₂ molecules.", "Magnetism: no moments survive from a start with parallel spins.", "Band gap (r²SCAN+rVV10): 2.85 eV, indirect, from Γ to H. The least direct gap is 3.20 eV, at a point near k = (0.6, 0, 0). Here k is in the reciprocal axes of the conventional cell.", "Band gap in r²SCAN+rVV10, with spin–orbit coupling: 2.56 eV, against 2.85 eV without it. The edges weren't searched for, so the gap with it may be narrower. With it the least direct gap is 2.82 eV.", "In r²SCAN+rVV10 the coupling raises the formation energy by 0.153 eV per atom, to −1.274."]}, "run_times": {"this_calculation": ["r²SCAN+rVV10 single point (33 atoms, 3×3×3 k-mesh, spin-polarised): 28 s on 16 vCPUs (Intel Xeon).", "r²SCAN+rVV10 single point (33 atoms, 3×3×3 k-mesh): 25 s on 4 vCPUs (Intel Xeon).", "r²SCAN+rVV10 relaxation, 2 runs (33 atoms): 35 s (5×5×5 k-mesh, 2 steps) and 76 s (3×3×3 k-mesh, 9 steps) on 16 vCPUs (Intel Xeon).", "r²SCAN+rVV10 single point with band energies, 2 runs (33 atoms, 3×3×3 k-mesh): 28 s (bands at 25 k-points) and 53 s (bands at 37 k-points) on 16 vCPUs (Intel Xeon).", "r²SCAN+rVV10+SOC single point with band energies (33 atoms, 3×3×3 k-mesh, bands at 10 k-points): 2.6 min on 16 vCPUs (Intel Xeon).", "Together these used 1.7 vCPU-hours."]}}